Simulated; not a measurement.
{"formula": "LiRaVF6", "space_group": "C2", "property": "relaxed structure and formation energy", "method": {"name": "r²SCAN+U (U = 1 eV on V)", "program": "dft", "known_error": "On oxides and halides with a U in our tests, it missed measured formation enthalpies by 0.03 eV per atom and volumes by 1% on average."}, "notes": ["DFT took every step of the relaxation. No distortion of lower symmetry was looked for, except any that an order of spins or orbitals brings, so the crystal may be unstable against one.", "The values with spin–orbit coupling rest on a further run, with no atom moved and the spins started along c. All the others leave it out.", "The hull is built from a list of measured and predicted phases of these elements, in the same method. Most of those were relaxed by a learned potential and then loosely by DFT, which in a few left the potential's cell as it was.", "The energies of the metals with a U, and of O₂, F₂ and Cl₂, each have a shift that is fitted to measured formation enthalpies.", "In our tests on fluorides of Cr and Co, the method favoured the metal's higher valence by about 0.2 eV per metal atom, which bears on the energy above the hull.", "A label such as F1 counts that element's sites, in the structure's order.", "The crystal's structure is within 0.1 Å of space group P312.", "The formation energy is relative to bcc Li, bcc Ra, V's fitted energy and F₂'s fitted energy.", "Our list of phases has no other structure of this formula, so none was compared.", "Nearly all the compounds of Ra from which the hull is built are copies of like elements' compounds, so a missing competing phase is likelier than usual.", "Radium has no stable isotope, so this crystal is radioactive.", "In our tests on five chlorides and bromides, the gap in r²SCAN with a U was up to 1.5 eV too narrow. We have tested no fluoride, whose gap may be several eV too narrow.", "r²SCAN+U can choose the wrong magnetic order, or give one to a crystal that really has none.", "With a U, an order of the d orbitals can distort a crystal far more than it really does."], "caution": "Some of these results are doubtful; see the notes after them.", "structure": {"cell": {"a": 5.321, "b": 9.126, "c": 5.724, "beta": 90.62}, "sites": [["Li", "2a", 0, 0, 0], ["Ra", "2b", 0, 0.3313, 0.5], ["V", "2a", 0, 0.6647, 0], ["F", "4c", 0.1115, 0.8271, 0.1963], ["F", "4c", 0.1854, 0.5311, 0.1979], ["F", "4c", 0.201, 0.1443, 0.1954]], "relaxed_in": "r²SCAN+U (U = 1 eV on V)", "before_relaxation": {"source": "a guess, made by putting other elements into another crystal's structure, with its cell estimated from like compounds, by learned potentials and a fit to DFT's volumes", "space_group": "P312", "cell": {"a": 5.269, "c": 5.533}, "sites": [["Li", "1a", 0, 0, 0], ["Ra", "1d", "1/3", "2/3", 0.5], ["V", "1e", "2/3", "1/3", 0], ["F", "6l", 0.3443, 0.0517, 0.799]]}}, "values": {"formation_energy_eV_per_atom": -3.519, "energy_above_hull_meV_per_atom": 33, "band_gap_eV": 1.92, "gap_is_direct": true, "least_direct_gap_eV": 1.92, "density_g_per_cm3": 4.75, "volume_Å3_per_atom": 15.44, "magnetic_order": "ferromagnetic", "kind_of_order_is_decided_in_this_method": false, "net_moment_μB_per_formula_unit": 2.0, "formation_energy_with_spin_orbit_eV_per_atom": -3.517, "band_gap_with_spin_orbit_eV": 1.92, "dimensions_of_bonding": 3, "is_polar": false, "nearest_neighbours_Å": {"V–F": 1.93, "Li–F": 2.02, "Ra–F": 2.67}, "neighbours": {"Li": "6 F (2 at 2.02, 2 at 2.03 and 2 at 2.05 Å) [LiF₆ octahedron, angles 77 to 100°]", "Ra": "6 F (2 at 2.67, 2 at 2.69 and 2 at 2.71 Å) [RaF₆ octahedron, angles 82 to 101°; 6 more F at 3.64 to 3.71 Å]", "V": "6 F (2 at 1.93, 2 at 1.95 and 2 at 1.96 Å) [VF₆ octahedron, angles 81 to 102°]", "F1": "1 V at 1.95 Å, 1 Li at 2.02 Å and 1 Ra at 2.69 Å", "F2": "1 V at 1.93 Å, 1 Li at 2.05 Å and 1 Ra at 2.71 Å", "F3": "1 V at 1.96 Å, 1 Li at 2.03 Å and 1 Ra at 2.67 Å"}, "shortest_distances_of_other_pairs_Å": {"Li–V": 3.06}, "lowest_mixture_of_other_formulas": [{"formula": "RaVF5", "space_group": "P2_12_12_1", "share_of_atoms": 0.778, "formation_energy_eV_per_atom": -3.658, "structure_is_by_analogy": true}, {"formula": "LiF", "space_group": "Fm-3m", "share_of_atoms": 0.222, "formation_energy_eV_per_atom": -3.182, "structure_is_from": "the Materials Project"}], "energy_above_that_mixture_meV_per_atom": 33}, "notes_on_the_results": {"notes": ["The lowest orders that were compared lie within 1 meV per magnetic atom of each other, so in this method the crystal would order only below about 10 K, if at all, unless other pairs of spins couple more strongly.", "The crystal's relaxation began in space group P312 with 9 atoms in the primitive cell, and didn't keep that symmetry.", "Through its 6 F, Li shares edges with 3 V, and corners with 6 Ra. Through its 6 F, Ra shares corners with 6 Li and 6 V. Through its 6 F, V shares edges with 3 Li, and corners with 6 Ra.", "The magnetic order is undecided, since the lowest states are too close to rank with confidence.", "Occupations of the d shells' natural orbitals, out of 1 for each spin, with U = 1 eV on V: V, majority 0.99 × 2, 0.20, 0.19, 0.12 and minority 0.18, 0.17, 0.09, 0.07 × 2.", "The electrons with a U may settle in several states, and this is the lowest that a search found in this cell. The orbitals with a U have less symmetry than the starting structure, and the atoms were free to follow.", "The band gap is direct, at a point near k = (0.38, 0, −0.38). Both edges of the gap belong to the majority spin. The conduction bands are as low at Γ, to within 0.01 eV. Here k is in the reciprocal axes of the conventional cell."]}, "run_times": {"relaxation_and_ground_state": ["r²SCAN+U single point, 19 runs: from 22 s (9 atoms, 32 k-points, spin-polarised, light settings) to 88 s (18 atoms, 45 k-points, spin-polarised, light settings) on 4 vCPUs (Intel Xeon), summing to 15 min.", "r²SCAN+U single point, 2 runs (18 atoms, spin-polarised, light settings): 34 s (48 k-points) and 38 s (54 k-points) on 16 vCPUs (Intel Xeon).", "r²SCAN+U search for the lowest filling of the orbitals, 3 runs (9 atoms, 3×3×3 k-mesh, spin-polarised, light settings): 19 s to 2.3 min each on 4 vCPUs (Intel Xeon), summing to 4.8 min.", "r²SCAN+U relaxation (9 atoms, 81 k-points, spin-polarised, 10 steps): 6.3 min on 4 vCPUs (Intel Xeon).", "r²SCAN+U relaxation, 4 runs (spin-polarised): from 56 s (9 atoms, 60 k-points, 7 steps) to 2.9 min (9 atoms, 60 k-points, 14 steps) on 16 vCPUs (Intel Xeon), summing to 7.7 min.", "r²SCAN+U single point with band energies, 2 runs (9 atoms, 256 k-points, spin-polarised): 30 s (bands at 47 k-points) and 31 s (bands at 116 k-points) on 16 vCPUs.", "r²SCAN+U single point with band energies (9 atoms, 45 k-points, bands at 20 k-points, spin-polarised): 53 s on 4 vCPUs (Intel Xeon).", "r²SCAN+U+SOC single point with band energies (9 atoms, 45 k-points, bands at 20 k-points): 51 s on 16 vCPUs (Intel Xeon).", "Together these used 4.7 vCPU-hours."]}}